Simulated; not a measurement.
{"step": "CH3C* → CH2C* + H*", "face": "TiN(100)", "about": "Part of a network of reactions for the thermal atomic layer deposition of TiN on itself. The slab was cut from the crystal at rev-vdW-DF2's lattice (a = 4.230 Å), and is 6.4 Å thick, with its lowest 50% of atoms held and N and Ti outermost. In rev-vdW-DF2 it had the lowest surface energy of 6 endings with the film's own formula, of 6 low-index faces that aren't polar, each in its smallest cell. In rev-vdW-DF2's tests of this slab with Cl, CO and an adatom, a finer k-mesh than the energies' moved an energy of adsorption by up to 0.03 eV (1.4%), a wider cell (where the site was the same) by 0.010 eV (0.5%), and more held layers by 0.12 eV (6.2%), where the percentages are of those energies' mean size. Its low work function can bring the program's warning of density in the vacuum, but 7.5 Å more vacuum moved the energies of NH₃, NH₂ and Br by under 0.001 eV (0.1% of their binding). Vibrations are taken on a rigid slab, so by the reduced mass the stretch of a bond to one of its N, other than H's, can be a quarter or more too low.", "method": "Plane-wave PAW DFT in our DFT code. rev-vdW-DF2 made the structures and vibrations, from starts that learned potentials proposed, and r²SCAN+rVV10, optB88-vdW and RPBE are single points on those structures. optB88-vdW is close kin to rev-vdW-DF2, so their agreement shows little, and RPBE has no dispersion, so it binds large fragments too weakly. A star marks what is adsorbed. Each fragment is alone in its cell on a clean face, where a film that grows is crowded and rough. Energies are electronic, with no zero-point energy unless they say so. The slab is Ti48N48, with its lowest 48 atoms held, in a cell of 1.07 nm² by 22.5 Å, with a dipole correction. Its k-mesh is 2×2 shifted for structures and 3×3 for energies, which are extrapolated from a Gaussian smearing of 0.2 eV. Each energy had a search for lower electronic states. rev-vdW-DF2's also tested for a magnet, and the other methods have spin only where it found one. Wavenumbers are with the slab held still, so by the reduced mass the stretch of a bond to one of its atoms is too low, by up to about half where that atom is much the lighter. Reactants and products are each at their lowest found, and apart, from runs that aren't among those timed here. Atoms count as bonded within 1.22 times the sum of their covalent radii plus 0.1 Å, and hollows of different stacking aren't told apart.", "search": "The learned potential PET-MAD began 18 scans and 40 guesses with the bonds half made, and refined the lowest, which it also tried at 24 other places. Another learned potential climbed from 32 copies of the lowest tops. DFT tried 1 of the lowest paths, and a lower one may exist. Moves between sites and conformers are taken to be faster than the step. One calculator jumped between all these structures, which is the likely cause of any warning on its trajectory's energy.", "known_errors": ["Against 15 barriers of small molecules on Ru, Rh, Ir and NiAl, derived from measurements (three are those of functionals that match molecular beams, one of them RPBE), the mean absolute error was 0.41 eV (46% of the mean size) in rev-vdW-DF2, 0.50 (55%) in r²SCAN+rVV10, 0.35 (39%) in optB88-vdW and 0.16 (18%) in RPBE. On average rev-vdW-DF2 put the 7 from the gas 0.56 eV (77%) too low, the 5 splittings on the surface 0.29 eV (31%) too low and the 3 recombinations 0.28 eV (22%) too high. In rev-vdW-DF2, 29 differences between them of over 0.2 eV (0.87 on average) were 58% off, and 86% had the right sign. So rev-vdW-DF2 missed our pass mark (0.2 eV and 25%, with differences under 50% off and 85% right in sign). RPBE met it. Trends between faces are barely tested. No measured case had a halogen, a precursor or a large ligand, or was on Mo or a silicide.", "A random 162 steps were searched again on PET-MAD alone, about three times as hard and from another seed. In rev-vdW-DF2 its top was over 0.1 eV lower (about 14% of a typical barrier) in 24, and that much higher in 11. Only 10 of the lower ones were converged saddles that lead to the products, and those were at most 0.5 eV lower.", "As a test of the program alone, VASP made r²SCAN+rVV10 single points on the same structures for 1099 steps of smaller fragments without spin. Its barriers differed from our DFT code's by a mean 0.004 eV (0.6% of their mean size), and by at most 0.03."], "outcome": "The top is a saddle that was converged on DFT's forces, with a negative curvature along its mode. DFT relaxations from its two sides gave the structures before and after it. Those could stop at 0.05 eV/Å, so either may be a shelf and no true minimum.", "top_above_the_reactants_eV": {"rev-vdW-DF2": 0.96, "r²SCAN+rVV10": 0.96, "optB88-vdW": 0.94, "RPBE": 1.07, "range": "0.13 eV, 13% of their mean size (0.02 eV without RPBE)"}, "reaction_energy_eV": {"rev-vdW-DF2": 0.55, "r²SCAN+rVV10": 0.47, "optB88-vdW": 0.48, "RPBE": 0.61, "range": "0.14 eV, 27% of their mean size (0.08 eV without RPBE)", "signs": "agree"}, "rates": {"about": "By transition-state theory, at kT/h over the highest in free energy of the top and the two sides, with no tunnelling, diffusion or count of equivalent paths. Where two fragments meet, a constant is per site, and is to be multiplied by both coverages. The adsorbate's atoms vibrate harmonically on a rigid slab, with imaginary modes and those under 50 cm⁻¹ raised to that, which understates the entropy of what is loosely bound.", "°C": [200, 300, 400], "forward": {"rev-vdW-DF2_zero_point_change_to_the_top_eV": -0.12, "rev-vdW-DF2_prefactor_over_the_top_at_300_°C_per_s": "1.1e+12", "log10_rate_constant_per_s": {"rev-vdW-DF2": [3.0, 4.6, 5.7], "r²SCAN+rVV10": [3.1, 4.7, 5.8], "optB88-vdW": [3.3, 4.8, 5.9], "RPBE": [1.9, 3.6, 4.9], "range": [1.4, 1.2, 1.0], "range_without_RPBE": [0.3, 0.2, 0.2]}}, "backward": {"rev-vdW-DF2_zero_point_change_to_the_top_eV": 0.01, "rev-vdW-DF2_prefactor_over_the_top_at_300_°C_per_s": "3.6e+12", "log10_rate_constant_per_s": {"rev-vdW-DF2": [8.1, 8.9, 9.4], "r²SCAN+rVV10": [7.3, 8.2, 8.9], "optB88-vdW": [7.6, 8.5, 9.1], "RPBE": [7.5, 8.4, 9.0], "range": [0.8, 0.7, 0.5], "range_without_RPBE": [0.8, 0.7, 0.5]}}}, "in_rev-vdW-DF2": {"apart": {"CH3C*": "C to 1 N and 2 Ti", "CH2C*": "C to 1 N and 2 Ti; C to 1 Ti", "H*": "H to 1 Ti"}, "along_the_path": {"before": {"eV_against_the_top_on_the_structures_mesh": -0.95, "parting_C2–H4_Å": 1.11, "bonded": "C to 1 N and 2 Ti"}, "top": {"eV_against_the_top_on_the_structures_mesh": 0.0, "parting_C2–H4_Å": 1.94, "bonded": "C to 1 N and 2 Ti; C to 1 Ti; H to 1 Ti"}, "after": {"eV_against_the_top_on_the_structures_mesh": 0.0, "parting_C2–H4_Å": 2.1, "bonded": "C to 1 N and 2 Ti; C to 1 Ti; H to 1 Ti"}}, "at_the_top": {"bonds_to_the_slab_Å": {"C1–N(s)": [1.41], "C1–Ti(s)": [2.09, 2.28], "C2–Ti(s)": [2.44], "H4–Ti(s)": [1.76]}, "own_bonds_Å": {"C1–C2": 1.39, "C2–H3": 1.09, "C2–H5": 1.1}, "bader_charge_e": -0.49, "bader_charges_e": {"C1": -0.1, "C2": -0.11, "H3": 0.04, "H4": -0.33, "H5": 0.01}, "work_function_eV": {"clean": 3.17, "with_it": 3.38}, "d_band_centre_of_the_bonded_atoms_when_clean_eV": 0.79, "largest_move_of_a_slab_atom_Å": 0.34, "wavenumbers_cm-1": "111 212 369 456 467 505 655 793 947 1047 1324 1444 1469 2970 3107", "structure_Å": "C1 0.00 0.00 1.24; C2 0.54 0.75 2.28; H3 0.92 0.23 3.16; H4 2.35 1.27 1.83; H5 0.29 1.81 2.43; Ti(s) 1.78 0.95 0.19; Ti(s) 0.08 -1.64 -0.06; N(s) -0.42 0.61 0.04"}}, "doubts": ["Some of these results are doubtful; see the notes after them."], "notes_on_the_results": {"doubts": ["On a rigid slab the saddle has no imaginary mode, so its lowest one is left out of the rates."]}, "run_times": ["a search for a fragment's poses with the learned potential PET-MAD (101 atoms): 160 s on 16 vCPUs (Intel Xeon).", "a search for a step's saddles with the learned potential PET-MAD (101 atoms): 792 s on 16 vCPUs (AMD EPYC).", "rev-vdW-DF2 search for a saddle and its ends in our DFT code, with the learned potential PET-MAD choosing the steps (101 atoms): 579 s on 16 vCPUs (Intel Xeon).", "rev-vdW-DF2 relaxation of a slab in our DFT code (96 atoms): 72 s on 16 vCPUs (Intel Xeon).", "rev-vdW-DF2 single point on a slab in our DFT code, with a search for lower electronic states, 3 runs (96 to 101 atoms): 50 to 469 s each on 16 vCPUs (AMD EPYC, Intel Xeon).", "r²SCAN+rVV10 single point on a slab in our DFT code, with a search for lower electronic states, 2 runs (96 to 101 atoms): 131 s each on 16 vCPUs (AMD EPYC).", "optB88-vdW single point on a slab in our DFT code, with a search for lower electronic states, 2 runs (96 to 101 atoms): 75 to 105 s each on 16 vCPUs (AMD EPYC, Intel Xeon).", "RPBE single point on a slab in our DFT code, with a search for lower electronic states, 2 runs (96 to 101 atoms): 47 to 91 s each on 16 vCPUs (Intel Xeon).", "searches for saddles and their ends with a learned potential, and not DFT (101 atoms): 10 s on one shared H100.", "rev-vdW-DF2 force constants of an adsorbate by finite differences in our DFT code (101 atoms): 897 s on 16 vCPUs (Intel Xeon)."]}